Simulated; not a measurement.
{"formula": "Ni2MnSbO6", "space_group": "P1", "property": "relaxed structure and formation energy", "method": {"name": "r²SCAN+U (U = 2.4 eV on Ni and 1.7 eV on Mn)", "program": "dft", "known_error": "On oxides and halides with a U in our tests, it missed measured formation enthalpies by 0.03 eV per atom and volumes by 1% on average. Its competing phases and elements may have used one too. Put on one zero, their energies agreed within 0.13 meV per atom in nine of ten, but about one magnetic run in fifty ended in another state."}, "notes": ["A learned potential took the relaxation's first steps, and DFT finished it. No distortion of lower symmetry was looked for, except any that an order of spins or orbitals brings, so the crystal may be unstable against one.", "The values with spin–orbit coupling rest on a further run, with no atom moved and the spins started along c. All the others leave it out.", "The hull is built from a list of measured and predicted phases of these elements, in the same method. Most of those were relaxed by a learned potential and then loosely by DFT, which in a few left the potential's cell as it was.", "The energies of the metals with a U, and of O₂, F₂ and Cl₂, each have a shift that is fitted to measured formation enthalpies.", "A label such as Ni1 counts that element's sites, in the structure's order.", "The formation energy is relative to Ni's fitted energy, Mn's fitted energy, rhombohedral Sb and O₂'s fitted energy.", "Our list of phases has no other structure of this formula, so none was compared.", "In our tests on oxides, the gap in r²SCAN with a U missed measured ones by 0.5 eV on average, and was about as often too wide as too narrow.", "r²SCAN+U can choose the wrong magnetic order, or give one to a crystal that really has none."], "caution": "Some of these results are doubtful; see the notes after them.", "values": {"formation_energy_eV_per_atom": -1.574, "energy_above_hull_meV_per_atom": 34, "band_gap_eV": 1.09, "gap_is_direct": false, "least_direct_gap_eV": 1.21, "density_g_per_cm3": 6.16, "volume_Å3_per_atom": 10.51, "magnetic_order": "ferrimagnetic", "kind_of_order_is_decided_in_this_method": true, "net_moment_μB_per_formula_unit": 4.0, "formation_energy_with_spin_orbit_eV_per_atom": -1.57, "band_gap_with_spin_orbit_eV": 1.08, "dimensions_of_bonding": 3, "is_polar": true, "nearest_neighbours_Å": {"Mn–O": 1.91, "Sb–O": 1.93, "Ni–O": 2.0}, "neighbours": {"Ni1 and Ni2": "6 O at 2.00 to 2.25 Å [NiO₆ octahedron, uneven bonds, angles 76 to 105°]", "Mn": "6 O at 1.91 to 2.29 Å [MnO₆ octahedron, uneven bonds, angles 79 to 101°]", "Sb": "6 O at 1.93 to 2.06 Å [SbO₆ octahedron, angles 81 to 100°]", "O1, O2, O3, O4 and O6": "1 Sb at 1.99 to 2.06 Å, 1 Mn at 1.91 to 2.13 Å and 2 Ni at 2.01 to 2.25 Å", "O5": "1 Sb at 1.93 Å, 2 Ni at 2.00 and 2.07 Å and 1 Mn at 2.29 Å"}, "shortest_distances_of_other_pairs_Å": {"Ni–Mn": 2.8, "Ni–Sb": 2.81, "Mn–Sb": 3.67, "Ni–Ni": 3.68}, "lowest_mixture_of_other_formulas": [{"formula": "NiSb2O6", "space_group": "P4_2/mnm", "share_of_atoms": 0.45, "formation_energy_eV_per_atom": -1.619, "structure_is_from": "the Materials Project"}, {"formula": "NiMn2O4", "space_group": "P4_122", "share_of_atoms": 0.35, "formation_energy_eV_per_atom": -1.807, "structure_is_by_analogy": true}, {"formula": "NiO", "space_group": "Fm-3m", "share_of_atoms": 0.2, "formation_energy_eV_per_atom": -1.234, "structure_is_from": "the Materials Project"}], "energy_above_that_mixture_meV_per_atom": 34}, "structure": {"cell": {"a": 5.043, "b": 5.126, "c": 5.401, "alpha": 62.68, "beta": 89.71, "gamma": 61.68}, "sites": [["Ni", "1a", 0, 0, 0], ["Ni", "1a", 0.4916, 0.0123, 0.4902], ["Mn", "1a", 0.2902, 0.4225, 0.884], ["Sb", "1a", 0.7953, 0.4123, 0.3935], ["O", "1a", 0.0828, 0.2347, 0.1799], ["O", "1a", 0.1891, 0.2351, 0.6849], ["O", "1a", 0.4075, 0.5149, 0.177], ["O", "1a", 0.5758, 0.5197, 0.6834], ["O", "1a", 0.7077, 0.8798, 0.2036], ["O", "1a", 0.8881, 0.9364, 0.6721]], "relaxed_in": "r²SCAN+U (U = 2.4 eV on Ni and 1.7 eV on Mn)", "before_relaxation": {"source": "a calculated one from the Alexandria database", "space_group": "P1", "cell": {"a": 5.111, "b": 5.194, "c": 5.464, "alpha": 62.59, "beta": 89.75, "gamma": 61.54}, "sites": [["Ni", "1a", 0, 0, 0], ["Ni", "1a", 0.4939, 0.0112, 0.49], ["Mn", "1a", 0.2899, 0.4226, 0.8817], ["Sb", "1a", 0.795, 0.4134, 0.3911], ["O", "1a", 0.0831, 0.2334, 0.1789], ["O", "1a", 0.1893, 0.2329, 0.6827], ["O", "1a", 0.4065, 0.5157, 0.1761], ["O", "1a", 0.5775, 0.5214, 0.6805], ["O", "1a", 0.7056, 0.8832, 0.1996], ["O", "1a", 0.8883, 0.9374, 0.6704]]}}, "notes_on_the_results": {"notes": ["Through its 6 O, Ni1 shares a face with 1 Sb, edges with 3 Mn, and corners with 6 Ni (Ni–O–Ni 126 to 132°) and 3 Sb. Through its 6 O, Ni2 shares a face with 1 Mn, edges with 3 Sb, and corners with 6 Ni (Ni–O–Ni 126 to 132°) and 3 Mn. Through its 6 O, Mn shares a face with 1 Ni, edges with 3 Ni, and corners with 3 Ni and 6 Sb. Through its 6 O, Sb shares a face with 1 Ni, edges with 3 Ni, and corners with 3 Ni and 6 Mn.", "Occupations of the d shells' natural orbitals, out of 1 for each spin, with U = 1.7 eV on Mn and 2.4 eV on Ni: Ni1, majority 1.00 × 3, 0.99 × 2 and minority 0.99 × 3, 0.16, 0.13; Ni2, majority 1.00 × 2, 0.99 × 3 and minority 1.00, 0.99 × 2, 0.16, 0.15; Mn, majority 1.00 × 2, 0.99, 0.98, 0.46 and minority 0.23, 0.14, 0.08, 0.06 × 2.", "The electrons with a U may settle in several states, and this is the lowest that a search found in this cell.", "The band gap is indirect, from Γ to a point near k = (0.38, 0.21, 0.5). Both edges of the gap belong to the majority spin. The least direct gap within one spin lies at a point near k = (0.37, 0.32, 0.47). Here k is in the reciprocal axes of the conventional cell."]}, "run_times": {"relaxation_and_ground_state": ["The learned potential PET-OMat, first guess at the structure, which DFT may not use (10 atoms): 17 s on 4 vCPUs (AMD EPYC).", "r²SCAN+U single point, 4 runs (10 atoms, spin-polarised): from 15 s (48 k-points, light settings) to 25 s (100 k-points) on 4 vCPUs (AMD EPYC), summing to 79 s.", "r²SCAN+U single point, 39 runs (spin-polarised): from 13 s (10 atoms, 180 k-points, light settings) to 27 s (20 atoms, 108 k-points, light settings) on 16 vCPUs, summing to 13 min.", "r²SCAN+U search for the lowest filling of the orbitals, 2 runs (10 atoms, 3×3×3 k-mesh, spin-polarised, light settings): 16 to 57 s each on 4 vCPUs (AMD EPYC).", "r²SCAN+U relaxation, 4 runs (10 atoms, spin-polarised): from 19 s (100 k-points, 7 steps) to 37 s (210 k-points, 7 steps) on 16 vCPUs (AMD EPYC), summing to 1.9 min.", "r²SCAN+U single point with band energies, 3 runs (10 atoms, 392 k-points, spin-polarised): from 30 s (bands at 52 k-points) to 46 s (bands at 262 k-points) on 16 vCPUs (AMD EPYC), summing to 1.8 min.", "r²SCAN+U single point with band energies (10 atoms, 60 k-points, bands at 17 k-points, spin-polarised): 33 s on 4 vCPUs (AMD EPYC).", "r²SCAN+U+SOC single point with band energies (10 atoms, 60 k-points, bands at 17 k-points): 67 s on 16 vCPUs (AMD EPYC).", "Together these used 4.9 vCPU-hours."]}}